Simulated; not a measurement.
{"formula": "Mg3N2", "space_group": "C2/m", "property": "elastic stiffness", "method": {"name": "r²SCAN, from the stresses under strains of about 1% with the atoms relaxed, at 0 K", "program": "dft", "known_error": "In our tests of r²SCAN on semiconductors and insulators without moments, the bulk modulus was typically 6% from the measured one (167 crystals), and the shear modulus 4%, mostly too high (57)."}, "notes": ["The constants are the independent ones, in Voigt's notation, with x along a and y in the plane of a and b.", "The first three moduli are a polycrystal's, as Hill's means of Reuss's and Voigt's bounds, and they give the sound speeds and the Debye temperature. The hydrostatic bulk modulus is a single crystal's, in the limit of zero pressure. The minimum conductivity is Cahill's estimate of what vibrations alone would carry in the same solid fully disordered, at high temperature, and isn't the crystal's.", "An elastically stable crystal can still have unstable vibrations.", "The remaining notes are on the crystal's structure and ground state.", "The gap in r²SCAN is typically 20 to 30% too narrow, by our tests."], "caution": "The crystal's structure or ground state is in some doubt; see the notes after the results.", "values": {"bulk_modulus_GPa": 122, "shear_modulus_GPa": 76.9, "young_modulus_GPa": 191, "poisson_ratio": 0.24, "elastically_stable": true, "elastic_constants_GPa": {"C11": 192, "C12": 81.0, "C13": 57.0, "C22": 256, "C23": 39.9, "C33": 298, "C44": 36.1, "C55": 79.8, "C66": 125, "C15": 5.4, "C25": 9.1, "C35": -4.8, "C46": 16.1}, "density_g_per_cm3": 2.91, "hydrostatic_bulk_modulus_GPa": 121, "bulk_modulus_bounds_GPa": [121, 122], "shear_modulus_bounds_GPa": [67.8, 86.1], "universal_anisotropy_index": 1.4, "bulk_over_shear_modulus": 1.58, "young_moduli_along_x_y_z_GPa": [159, 220, 279], "linear_compressibilities_along_x_y_z_per_TPa": [3.49, 2.45, 2.36], "longitudinal_sound_speed_km_per_s": 8.77, "transverse_sound_speed_km_per_s": 5.14, "mean_sound_speed_km_per_s": 5.7, "debye_temperature_K": 751, "minimum_lattice_thermal_conductivity_W_per_m_K": 2.1}, "measured": ["Measured on Mg3N2 (Ia-3): density 2.71 g/cm³ (specific gravity).", "Measured on Mg3N2 (body-centred cubic, Ia-3): density 2.71 g/cm³.", "Measured on Mg3N2 (cubic, Ia-3): density 2.71 g/cm³ (298 K)."], "structure": {"cell": {"a": 13.246, "b": 3.284, "c": 8.076, "beta": 100.74}, "sites": [["Mg", "2a", 0, 0, 0], ["Mg", "4i", 0.0353, 0, 0.6647], ["Mg", "4i", 0.2901, 0, 0.3782], ["Mg", "4i", 0.3277, 0, 0.0306], ["Mg", "4i", 0.3771, 0, 0.7188], ["N", "4i", 0.1358, 0, 0.4873], ["N", "4i", 0.1896, 0, 0.1371], ["N", "4i", 0.4677, 0, 0.182]], "relaxed_in": "r²SCAN", "starting_structure": "a calculated one from the Alexandria database"}, "ground_state": {"method": "r²SCAN", "program": "dft", "energy_above_hull_meV_per_atom": 92, "magnetic_order": "none"}, "notes_on_the_results": {"notes": ["The remaining notes are on the crystal's structure and ground state.", "The crystal lies 92 meV per atom above another structure of this formula, one from the Materials Project in space group Ia-3."]}, "run_times": {"this_property": ["r²SCAN relaxation in a fixed cell for the elastic constants, 9 runs (15 atoms, 120 k-points): from 7 s (1 step) to 15 s (5 steps) on 16 vCPUs (AMD EPYC), summing to 1.7 min."]}}